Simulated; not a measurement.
{"formula": "CsCrO3Cl", "space_group": "Pnma", "property": "spin–orbit splittings at the band edges", "method": {"name": "r²SCAN with spin–orbit coupling", "program": "dft", "known_error": "In our tests on 11 semiconductors with no atom heavier than tellurium, r²SCAN's split-off energies were typically 5% under the measured ones (in Carrier and Wei, arXiv:cond-mat/0403409), while its gaps are usually too narrow, and its spin splittings have had only one test against measurement (Sakano et al., arXiv:1205.3005)."}, "notes": ["The bands, and so the gap, were made self-consistent with spin–orbit coupling, with no atom moved.", "The crystal has an inversion, which with time reversal keeps every level twofold, so no band's spins are split.", "Coordinates of k are in the reciprocal axes of the conventional cell.", "The remaining notes are on the crystal's structure and ground state.", "In a chromate or an alkali metal's vanadate, the gap in r²SCAN can be too wide, as four were by 15 to 23% in our tests."], "values": {"r²SCAN_gap_without_the_coupling_eV": 3.12, "r²SCAN_gap_with_the_coupling_eV": 3.12, "valence_top_at": "Γ", "conduction_bottom_at": "zone-boundary point k = (0, 0.5, 0.5)", "valence_spin_splitting_meV": 0, "valence_spin_splitting_coefficient_α_eV_Å": 0, "conduction_spin_splitting_meV": 0, "conduction_spin_splitting_coefficient_α_eV_Å": 0}, "structure": {"cell": {"a": 9.88, "b": 6.018, "c": 8.779}, "sites": [["Cs", "4c", 0.2086, 0.25, 0.1171], ["Cr", "4c", 0.0166, 0.25, 0.7363], ["Cl", "4c", 0.1084, 0.25, 0.5101], ["O", "4c", 0.3558, 0.25, 0.7834], ["O", "8d", 0.0643, 0.0312, 0.8249]], "relaxed_in": "r²SCAN", "starting_structure": "a calculated one from the Materials Project"}, "ground_state": {"method": "r²SCAN", "program": "dft", "energy_above_hull_meV_per_atom": 0, "magnetic_order": "none"}, "notes_on_the_results": {"notes": ["Without the coupling, neither edge is a threefold level that lies clear of the other bands, so no split-off energy is given."]}, "run_times": {"this_property": ["r²SCAN+SOC single point with band energies (24 atoms, 24 k-points, with a search for the band edges over many further k-points): 30 s on 16 vCPUs (Intel Xeon)."]}}